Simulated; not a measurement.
{"series": "AlN with 8 Zn on cation sites and 8 X on cation sites, in a cell of 48 formula units, as a film at +2% strain", "what_changes": "the element X", "about": "These values are gathered from the members' own records, and the series may have further members that aren't given here. A pair of members is compared in the methods that have both. The methods disagree on it if two put it in opposite orders, each by more than any stated margin, and it's otherwise too close to tell if one is within that margin. Signs are counted likewise. A percentage is null where the mean size is within the margin. Agreement between methods doesn't show that they're right.", "quantities": [{"quantity": "the wurtzite phase's gap, in eV", "methods_and_checks": ["DFT, from structures that the learned potential PET-MAD proposed. Each semilocal functional has its own relaxations, and any other method is a single point on those of r²SCAN+rVV10. A film is a bulk cell, strained from its own composition's stress-free wurtzite phase. The gap counts a defect's level. The nearest checks against measurements follow. The HSE06 gap, against AlScN, AlBN, AlYN and ZnMgO films: 12% off on 13 values (mark 10%); the changes are 39% off; 7 of 8 go the right way. This missed our marks."], "members": [{"member": "Ti", "r²SCAN+rVV10": 1.61, "r²SCAN": 1.62, "PBEsol": 1.39, "LDA": 1.34, "HSE06": 2.55}, {"member": "Zr", "r²SCAN+rVV10": 2.11, "r²SCAN": 2.14, "PBEsol": 1.77, "LDA": 1.7, "HSE06": 2.93}, {"member": "Hf", "r²SCAN+rVV10": 2.44, "r²SCAN": 2.48, "PBEsol": 2.05, "LDA": 1.98, "HSE06": 3.28}, {"member": "Si", "r²SCAN+rVV10": 3.0, "r²SCAN": 3.01, "PBEsol": 2.44, "LDA": 2.68, "HSE06": 3.86}], "agreement": {"margin": 0.03, "all methods": {"on_each_member's_sign": {"agree": 4, "disagree": 0}, "on_each_pair's_order": {"agree": 6, "disagree": 0}}, "r²SCAN against r²SCAN+rVV10": {"on_each_member's_sign": {"agree": 4, "disagree": 0}, "on_each_pair's_order": {"agree": 6, "disagree": 0}, "mean_difference": 0.0225, "mean_absolute_difference_as_percent_of_the_mean_size": 1.0, "mean_absolute_difference_in_changes_between_members_as_percent_of_their_mean_size": 2.4}, "PBEsol against r²SCAN+rVV10": {"on_each_member's_sign": {"agree": 4, "disagree": 0}, "on_each_pair's_order": {"agree": 6, "disagree": 0}, "mean_difference": -0.378, "mean_absolute_difference_as_percent_of_the_mean_size": 16.5, "mean_absolute_difference_in_changes_between_members_as_percent_of_their_mean_size": 23.8}, "LDA against r²SCAN+rVV10": {"on_each_member's_sign": {"agree": 4, "disagree": 0}, "on_each_pair's_order": {"agree": 6, "disagree": 0}, "mean_difference": -0.365, "mean_absolute_difference_as_percent_of_the_mean_size": 15.9, "mean_absolute_difference_in_changes_between_members_as_percent_of_their_mean_size": 14.7}, "HSE06 against r²SCAN+rVV10": {"on_each_member's_sign": {"agree": 4, "disagree": 0}, "on_each_pair's_order": {"agree": 6, "disagree": 0}, "mean_difference": 0.865, "mean_absolute_difference_as_percent_of_the_mean_size": 37.8, "mean_absolute_difference_in_changes_between_members_as_percent_of_their_mean_size": 8.4}}}, {"quantity": "the barrier to uniform reversal by the layered hexagonal structure, in meV per formula unit", "methods_and_checks": ["DFT, from structures that the learned potential PET-MAD proposed. Each semilocal functional has its own relaxations, and any other method is a single point on those of r²SCAN+rVV10. A film is a bulk cell, strained from its own composition's stress-free wurtzite phase. A barrier is its top over the starting state, so it leaves out the larger climb from any lower structure on the way. Barriers have no measured values. The nearest checks against measurements follow, for r²SCAN+rVV10. The steepest slope of a uniform reversal's energy against its polarisation, in stress-free cells, against alloy films' coercive fields: 4.0 times as large on 9 values (mark 50%). This missed our marks. In clamped AlScN it's 6 times. Films switch by nuclei and moving walls. That slope's relative changes, against those of coercive fields: the changes are 39% off; 12 of 14 go the right way. This met our marks."], "members": [{"member": "Ti", "r²SCAN+rVV10": 199.2, "r²SCAN": 208.4, "PBEsol": 169.2, "LDA": 166.5, "HSE06": 204.9}, {"member": "Zr", "r²SCAN+rVV10": 200.6, "r²SCAN": 207.7, "PBEsol": 168.1, "LDA": 170.0, "HSE06": 200.2}, {"member": "Hf", "r²SCAN+rVV10": 199.3, "r²SCAN": 207.1, "PBEsol": 170.4, "LDA": 171.4, "HSE06": 206.2}, {"member": "Si", "r²SCAN+rVV10": 381.9, "r²SCAN": 388.3, "PBEsol": 343.2, "LDA": 350.4, "HSE06": 384.0}], "agreement": {"margin": 2.0, "all methods": {"on_each_member's_sign": {"agree": 4, "disagree": 0}, "on_each_pair's_order": {"agree": 3, "disagree": 1, "too_close_to_tell": 2}}, "r²SCAN against r²SCAN+rVV10": {"on_each_member's_sign": {"agree": 4, "disagree": 0}, "on_each_pair's_order": {"agree": 3, "disagree": 0, "too_close_to_tell": 3}, "mean_difference": 7.63, "mean_absolute_difference_as_percent_of_the_mean_size": 3.1, "mean_absolute_difference_in_changes_between_members_as_percent_of_their_mean_size": 1.7}, "PBEsol against r²SCAN+rVV10": {"on_each_member's_sign": {"agree": 4, "disagree": 0}, "on_each_pair's_order": {"agree": 3, "disagree": 0, "too_close_to_tell": 3}, "mean_difference": -32.5, "mean_absolute_difference_as_percent_of_the_mean_size": 13.3, "mean_absolute_difference_in_changes_between_members_as_percent_of_their_mean_size": 5.8}, "LDA against r²SCAN+rVV10": {"on_each_member's_sign": {"agree": 4, "disagree": 0}, "on_each_pair's_order": {"agree": 3, "disagree": 0, "too_close_to_tell": 3}, "mean_difference": -30.7, "mean_absolute_difference_as_percent_of_the_mean_size": 12.5, "mean_absolute_difference_in_changes_between_members_as_percent_of_their_mean_size": 2.8}, "HSE06 against r²SCAN+rVV10": {"on_each_member's_sign": {"agree": 4, "disagree": 0}, "on_each_pair's_order": {"agree": 3, "disagree": 0, "too_close_to_tell": 3}, "mean_difference": 3.58, "mean_absolute_difference_as_percent_of_the_mean_size": 1.5, "mean_absolute_difference_in_changes_between_members_as_percent_of_their_mean_size": 4.6}}}, {"quantity": "the barrier on the lowest free path found, in meV per formula unit", "methods_and_checks": ["DFT, from structures that the learned potential PET-MAD proposed. Each semilocal functional has its own relaxations, and any other method is a single point on those of r²SCAN+rVV10. A film is a bulk cell, strained from its own composition's stress-free wurtzite phase. A barrier is its top over the starting state, so it leaves out the larger climb from any lower structure on the way. On a free path the rows of atoms needn't reverse in step, so its barrier depends on the cell's size. The main method is r²SCAN+rVV10. The other methods have only the saddle that is highest in the main one. Barriers have no measured values. The nearest checks against measurements follow, for r²SCAN+rVV10. The steepest slope of a uniform reversal's energy against its polarisation, in stress-free cells, against alloy films' coercive fields: 4.0 times as large on 9 values (mark 50%). This missed our marks. In clamped AlScN it's 6 times. Films switch by nuclei and moving walls. That slope's relative changes, against those of coercive fields: the changes are 39% off; 12 of 14 go the right way. This met our marks."], "members": [{"member": "Ti", "r²SCAN+rVV10": 72.1, "r²SCAN": 69.7, "PBEsol": 67.9, "LDA": 70.3, "HSE06": 69.6}, {"member": "Zr", "r²SCAN+rVV10": 62.3, "r²SCAN": 60.2, "PBEsol": 59.7, "LDA": 61.5, "HSE06": 60.0}, {"member": "Hf", "r²SCAN+rVV10": 65.1, "r²SCAN": 63.1, "PBEsol": 62.3, "LDA": 64.3, "HSE06": 62.5}, {"member": "Si", "r²SCAN+rVV10": 88.7, "r²SCAN": 86.0, "PBEsol": 85.5, "LDA": 88.4, "HSE06": 86.9}], "agreement": {"margin": 2.0, "all methods": {"on_each_member's_sign": {"agree": 4, "disagree": 0}, "on_each_pair's_order": {"agree": 6, "disagree": 0}}, "r²SCAN against r²SCAN+rVV10": {"on_each_member's_sign": {"agree": 4, "disagree": 0}, "on_each_pair's_order": {"agree": 6, "disagree": 0}, "mean_difference": -2.3, "mean_absolute_difference_as_percent_of_the_mean_size": 3.2, "mean_absolute_difference_in_changes_between_members_as_percent_of_their_mean_size": 2.8}, "PBEsol against r²SCAN+rVV10": {"on_each_member's_sign": {"agree": 4, "disagree": 0}, "on_each_pair's_order": {"agree": 6, "disagree": 0}, "mean_difference": -3.2, "mean_absolute_difference_as_percent_of_the_mean_size": 4.4, "mean_absolute_difference_in_changes_between_members_as_percent_of_their_mean_size": 6.0}, "LDA against r²SCAN+rVV10": {"on_each_member's_sign": {"agree": 4, "disagree": 0}, "on_each_pair's_order": {"agree": 6, "disagree": 0}, "mean_difference": -0.925, "mean_absolute_difference_as_percent_of_the_mean_size": 1.3, "mean_absolute_difference_in_changes_between_members_as_percent_of_their_mean_size": 5.2}, "HSE06 against r²SCAN+rVV10": {"on_each_member's_sign": {"agree": 4, "disagree": 0}, "on_each_pair's_order": {"agree": 6, "disagree": 0}, "mean_difference": -2.3, "mean_absolute_difference_as_percent_of_the_mean_size": 3.2, "mean_absolute_difference_in_changes_between_members_as_percent_of_their_mean_size": 3.0}}}, {"quantity": "the polarisation that reverses by the layered hexagonal structure, in μC/cm²", "methods_and_checks": ["DFT, from structures that the learned potential PET-MAD proposed. Each semilocal functional has its own relaxations, and any other method is a single point on those of r²SCAN+rVV10. A film is a bulk cell, strained from its own composition's stress-free wurtzite phase. The nearest checks against measurements follow, for r²SCAN+rVV10. The polarisation, against the remanent one of AlScN, AlBN, AlYN, AlGdN, GaScN and ZnMgO films: 7% off on 15 values (mark 10%); the changes are 37% off; 6 of 6 go the right way. This met our marks."], "members": [{"member": "Ti", "r²SCAN+rVV10": 118.5, "r²SCAN": 118.8, "PBEsol": 117.2}, {"member": "Zr", "r²SCAN+rVV10": 107.5, "r²SCAN": 107.9, "PBEsol": 105.6, "LDA": 106.5}, {"member": "Hf", "r²SCAN+rVV10": 108.8, "r²SCAN": 109.3, "PBEsol": 107.3, "LDA": 108.3}, {"member": "Si", "r²SCAN+rVV10": 129.5, "r²SCAN": 129.3, "PBEsol": 128.4, "LDA": 130.5}], "agreement": {"margin": 0.3, "all methods": {"on_each_member's_sign": {"agree": 4, "disagree": 0}, "on_each_pair's_order": {"agree": 6, "disagree": 0}}, "r²SCAN against r²SCAN+rVV10": {"on_each_member's_sign": {"agree": 4, "disagree": 0}, "on_each_pair's_order": {"agree": 6, "disagree": 0}, "mean_difference": 0.25, "mean_absolute_difference_as_percent_of_the_mean_size": 0.3, "mean_absolute_difference_in_changes_between_members_as_percent_of_their_mean_size": 2.9}, "PBEsol against r²SCAN+rVV10": {"on_each_member's_sign": {"agree": 4, "disagree": 0}, "on_each_pair's_order": {"agree": 6, "disagree": 0}, "mean_difference": -1.45, "mean_absolute_difference_as_percent_of_the_mean_size": 1.2, "mean_absolute_difference_in_changes_between_members_as_percent_of_their_mean_size": 3.4}, "LDA against r²SCAN+rVV10": {"on_each_member's_sign": {"agree": 3, "disagree": 0}, "on_each_pair's_order": {"agree": 3, "disagree": 0}, "mean_difference": -0.167, "mean_absolute_difference_as_percent_of_the_mean_size": 0.7, "mean_absolute_difference_in_changes_between_members_as_percent_of_their_mean_size": 9.1}}}]}